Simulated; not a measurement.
{"formula": "NaLi2ZnF6", "space_group": "C2/c", "property": "effective masses", "method": {"name": "r²SCAN without spin–orbit coupling or phonons, as the bare bands' conductivity masses, averaged over each edge's carriers at 300 K", "program": "The DFT code and BoltzTraP2 26.3.1", "known_error": "Our tests don't cover masses that fail their checks, or that are from a gap under 0.1 eV."}, "notes": ["Carrier masses, by BoltzTraP2 on the DFT code's bands in r²SCAN without spin–orbit coupling, whose gap is 0.07 eV. They are averaged over the carriers in all of a band edge's valleys at 300 K, with one relaxation time. Below, k is in the reciprocal axes of the conventional cell. The figures in these notes are only a guide, and aren't given as values.", "The remaining notes are on the crystal's structure and ground state.", "r²SCAN can choose the wrong magnetic order, or give one to a crystal that really has none."], "caution": "Some of these results are doubtful; see the notes after them.", "values": {"electron_mass_mₑ": null, "hole_mass_mₑ": null}, "structure": {"cell": {"a": 9.321, "b": 9.331, "c": 5.355, "beta": 99.02}, "sites": [["Na", "4e", 0, 0.0841, 0.25], ["Li", "8f", 0.1817, 0.4131, 0.3102], ["Zn", "4e", 0, 0.7252, 0.25], ["F", "8f", 0.1039, 0.2704, 0.0733], ["F", "8f", 0.1199, 0.113, 0.6427], ["F", "8f", 0.1324, 0.4165, 0.6372]], "relaxed_in": "r²SCAN", "starting_structure": "a calculated one from the Alexandria database"}, "ground_state": {"method": "r²SCAN", "program": "dft", "energy_above_hull_meV_per_atom": 44, "magnetic_order": "ferromagnetic", "kind_of_order_is_decided_in_this_method": false}, "notes_on_the_results": {"notes": ["Electrons, whose edge lies at Γ: 4.29 mₑ at 6° from [10−1], 12.6 along b and 32.8 at 22° from the normal to the ab plane, with a harmonic mean of 8.75. Their density-of-states mass, that of one band with both spins which would hold as many carriers as all their valleys do, is 7.26 mₑ. At the edge's own wavevector, the next band of its spin lies 0.11 eV higher. Among the states within 0.1 eV of the edge, that vertical distance falls to zero. The other spin's edge lies about 7.05 eV higher.", "Holes, whose edge lies at the zone-boundary point k = (0, 1, 0): 1.58 mₑ at 6° from [10−1], 5.30 along b and 30.3 at 22° from the normal to the ab plane, with a harmonic mean of 3.52. Their density-of-states mass, that of one band with both spins which would hold as many carriers as all their valleys do, is 3.41 mₑ. At the edge's own wavevector, the next band of its spin lies 0.23 eV lower. Among the states within 0.1 eV of the edge, that vertical distance falls to about 0.06 eV. The other spin's edge lies about 0.37 eV lower.", "With a gap under 0.1 eV the masses are unsure, since a slight error in the levels could close it, or change a light mass greatly.", "The remaining notes are on the crystal's structure and ground state.", "The magnetic order is undecided, since the lowest states are too close to rank with confidence.", "The gap depends on the order: in r²SCAN and on the same k-points, another state, with opposed spins and no net moment, has a gap of 0.25 eV.", "In r²SCAN, a gap as narrow as this crystal's is often half the real one, or less."]}, "run_times": {"this_property": ["r²SCAN single point with band energies, 5 runs (20 atoms, 432 k-points, spin-polarised): from 31 s (bands at 78 k-points) to 1.8 min (bands at 320 k-points) on 16 vCPUs (Intel Xeon), summing to 4.6 min.", "BoltzTraP2, band interpolation and Boltzmann transport (20 atoms, 5 bands, 515 irreducible k-points): 8 s on 4 vCPUs (AMD EPYC).", "Together these used 75 vCPU-minutes."]}}